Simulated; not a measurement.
{"step": "SiHC(CH3)(NCH3)2* → Me-amd* + SiH*", "abbreviations": {"Me-amd": "N,N'-dimethylacetamidinate, C4H9N2"}, "face": "Co(0001)", "about": "Part of a network of reactions for the thermal atomic layer deposition of Co on itself. The slab was cut from the crystal at rev-vdW-DF2's lattice (a = 2.478, c = 4.003 Å), and is 6.0 Å thick, with its lowest 50% of atoms held. It's a magnet in rev-vdW-DF2, with up to 1.7 μB on an atom, and the learned potentials that proposed its structures take no spin. In rev-vdW-DF2's tests of this slab with Cl, CO and an adatom, a finer k-mesh than the energies' moved an energy of adsorption by up to 0.02 eV (1.2%), a wider cell (where the site was the same) by 0.01 eV (0.7%), and more held layers by 0.02 eV (0.9%), where the percentages are of those energies' mean size. r²SCAN+rVV10 makes the clean slab a stronger magnet than rev-vdW-DF2 does (1.80 μB an atom against 1.67), and can stand apart on it: counted from CH₄ and H₂, it puts a C atom 0.67 eV higher, against at most 0.13 on the pure metals without spin.", "method": "Plane-wave PAW DFT in our DFT code. rev-vdW-DF2 made the structures and vibrations, from starts that learned potentials proposed, and r²SCAN+rVV10, optB88-vdW and RPBE are single points on those structures. optB88-vdW is close kin to rev-vdW-DF2, so their agreement shows little, and RPBE has no dispersion, so it binds large fragments too weakly. A star marks what is adsorbed. Each fragment is alone in its cell on a clean face, where a film that grows is crowded and rough. Energies are electronic, with no zero-point energy unless they say so. The slab is Co64, with its lowest 32 atoms held, in a cell of 0.85 nm² by 22.5 Å, with a dipole correction. Its k-mesh is 2×2 shifted for structures and 3×3 shifted for energies, which are extrapolated from a Gaussian smearing of 0.2 eV. Each energy had a search for lower electronic states. rev-vdW-DF2's also tested for a magnet, and the other methods have spin only where it found one. Wavenumbers are with the slab held still, so by the reduced mass the stretch of a bond to one of its atoms is too low, by up to about half where that atom is much the lighter. Reactants and products are each at their lowest found, and apart, from runs that aren't among those timed here. Atoms count as bonded within 1.22 times the sum of their covalent radii plus 0.1 Å, and hollows of different stacking aren't told apart.", "search": "The learned potential PET-MAD began 18 scans and 40 guesses with the bonds half made, and refined the lowest, which it also tried at 24 other places. Another learned potential climbed from 32 copies of the lowest tops. DFT tried 3 of the lowest paths, and a lower one may exist. Moves between sites and conformers are taken to be faster than the step. One calculator jumped between all these structures, which is the likely cause of any warning on its trajectory's energy.", "known_errors": ["Against 15 barriers of small molecules on Ru, Rh, Ir and NiAl, derived from measurements (three are those of functionals that match molecular beams, one of them RPBE), the mean absolute error was 0.41 eV (46% of the mean size) in rev-vdW-DF2, 0.50 (55%) in r²SCAN+rVV10, 0.35 (39%) in optB88-vdW and 0.16 (18%) in RPBE. On average rev-vdW-DF2 put the 7 from the gas 0.56 eV (77%) too low, the 5 splittings on the surface 0.29 eV (31%) too low and the 3 recombinations 0.28 eV (22%) too high. In rev-vdW-DF2, 29 differences between them of over 0.2 eV (0.87 on average) were 58% off, and 86% had the right sign. So rev-vdW-DF2 missed our pass mark (0.2 eV and 25%, with differences under 50% off and 85% right in sign). RPBE met it. Trends between faces are barely tested. No measured case had a halogen, a precursor or a large ligand, or was on Mo or a silicide.", "A random 162 steps were searched again on PET-MAD alone, about three times as hard and from another seed. In rev-vdW-DF2 its top was over 0.1 eV lower (about 14% of a typical barrier) in 24, and that much higher in 11. Only 10 of the lower ones were converged saddles that lead to the products, and those were at most 0.5 eV lower.", "As a test of the program alone, VASP made r²SCAN+rVV10 single points on the same structures for 1099 steps of smaller fragments without spin. Its barriers differed from our DFT code's by a mean 0.004 eV (0.6% of their mean size), and by at most 0.03."], "outcome": "The top is a saddle that was converged on DFT's forces, with a negative curvature along its mode. DFT relaxations from its two sides gave the structures before and after it. Those could stop at 0.05 eV/Å, so either may be a shelf and no true minimum.", "top_above_the_reactants_eV": {"r²SCAN+rVV10": 0.1, "optB88-vdW": 0.09, "RPBE": 0.15}, "reaction_energy_eV": {"rev-vdW-DF2": -1.61, "r²SCAN+rVV10": -1.63, "optB88-vdW": -1.68, "RPBE": -1.93, "range": "0.32 eV, 19% of their mean size (0.07 eV without RPBE)", "signs": "agree"}, "rates": {"about": "By transition-state theory, at kT/h over the highest in free energy of the top and the two sides, with no tunnelling, diffusion or count of equivalent paths. Where two fragments meet, a constant is per site, and is to be multiplied by both coverages. The adsorbate's atoms vibrate harmonically on a rigid slab, with imaginary modes and those under 50 cm⁻¹ raised to that, which understates the entropy of what is loosely bound.", "°C": [200, 300, 400], "forward": {"rev-vdW-DF2_zero_point_change_to_the_top_eV": -0.02, "rev-vdW-DF2_prefactor_over_the_top_at_300_°C_per_s": "5.0e+12", "log10_rate_constant_per_s": {"rev-vdW-DF2": [12.3, 12.4, 12.5], "r²SCAN+rVV10": [11.9, 12.1, 12.2], "optB88-vdW": [12.0, 12.1, 12.2], "RPBE": [11.4, 11.6, 11.8], "range": [0.9, 0.8, 0.7], "range_without_RPBE": [0.4, 0.3, 0.3]}}, "backward": {"rev-vdW-DF2_zero_point_change_to_the_top_eV": -0.08, "rev-vdW-DF2_prefactor_over_the_top_at_300_°C_per_s": "2.3e+11", "log10_rate_constant_per_s": {"rev-vdW-DF2": [-5.6, -2.6, -0.5], "r²SCAN+rVV10": [-6.2, -3.1, -1.0], "optB88-vdW": [-6.7, -3.6, -1.3], "RPBE": [-9.9, -6.2, -3.6], "range": [4.3, 3.6, 3.1], "range_without_RPBE": [1.1, 1.0, 0.8]}}}, "in_rev-vdW-DF2": {"apart": {"SiHC(CH3)(NCH3)2*": "N to 2 Co (×2); Si to 3 Co; H to 1 Co", "Me-amd*": "N to 2 Co; N to 1 Co", "SiH*": "Si to 3 Co"}, "along_the_path": {"before": {"eV_against_the_top_on_the_structures_mesh": -0.04, "parting_C6–Si11_Å": 2.09, "bonded": "N to 2 Co (×2); Si to 3 Co; H to 1 Co"}, "top": {"eV_against_the_top_on_the_structures_mesh": 0.0, "parting_C6–Si11_Å": 2.31, "bonded": "N to 2 Co (×2); Si to 3 Co; H to 1 Co"}, "after": {"eV_against_the_top_on_the_structures_mesh": -0.72, "parting_C6–Si11_Å": 3.89, "bonded": "N to 2 Co (×2); C to 2 Co; Si to 3 Co; H to 1 Co"}}, "at_the_top": {"bonds_to_the_slab_Å": {"N5–Co(s)": [1.94, 2.03], "Si11–Co(s)": [2.21, 2.27, 2.31], "H12–Co(s)": [1.65], "N13–Co(s)": [1.94, 2.02]}, "own_bonds_Å": {"C1–N5": 1.48, "N5–C6": 1.49, "C6–C7": 1.53, "C6–Si11": 2.31, "Si11–H12": 1.69, "C6–N13": 1.47, "N13–C14": 1.47}, "bader_charge_e": -0.64, "bader_charges_e": {"C1": 0.3, "N5": -0.97, "C6": 0.3, "C7": 0.01, "Si11": 0.76, "N13": -0.98, "C14": 0.3}, "work_function_eV": {"clean": 5.21, "with_it": 3.83}, "d_band_centre_of_the_bonded_atoms_when_clean_eV": -1.39, "moment_of_the_cell_μB": {"clean": 106.89, "with_it": 104.6}, "largest_move_of_a_slab_atom_Å": 0.27, "wavenumbers_cm-1": "92 96 109 142 168 188 224 235 248 266 270 318 323 341 358 386 444 461 523 605 722 776 818 959 972 1020 1026 1049 1060 1088 1106 1148 1342 1370 1384 1385 1399 1404 1415 1423 1432 1447 2877 2883 2928 2939 2944 2960 2963 2991 3015", "structure_Å": "C1 0.00 0.00 2.71; H2 0.65 -0.48 3.46; H3 -0.70 0.68 3.22; H4 -0.59 -0.80 2.23; N5 0.80 0.69 1.68; C6 1.51 1.91 2.15; C7 1.82 1.90 3.65; H8 2.49 1.06 3.89; H9 0.92 1.81 4.27; H10 2.34 2.82 3.96; Si11 3.73 2.40 1.70; H12 3.47 4.07 1.69; N13 0.65 3.01 1.69; C14 -0.15 3.70 2.72; H15 -0.84 4.41 2.23; H16 0.51 4.29 3.39; H17 -0.75 3.00 3.32; Co(s) 1.22 -0.33 0.09; Co(s) -0.13 1.81 0.27; Co(s) 2.41 1.76 -0.04; Co(s) 4.97 1.74 0.00; Co(s) 3.65 4.01 0.05; Co(s) 1.16 3.94 0.06"}}, "doubts": ["Some of these results are doubtful; see the notes after them."], "notes_on_the_results": {"doubts": ["SiHC(CH3)(NCH3)2* changes the cell's moment by -2.0 μB in rev-vdW-DF2, but by -0.0 in r²SCAN+rVV10, so their magnetic states may differ.", "On a rigid slab the saddle has no imaginary mode, so its lowest one is left out of the rates.", "The top changes the cell's moment by -2.3 μB in rev-vdW-DF2, but by -0.1 in r²SCAN+rVV10, so their magnetic states may differ."]}, "run_times": ["a search for a fragment's poses with the learned potential PET-MAD (81 atoms): 1,277 s on 16 vCPUs (Intel Xeon).", "a search for a step's saddles with the learned potential PET-MAD (81 atoms): 921 s on 16 vCPUs (Intel Xeon).", "rev-vdW-DF2 search for a saddle and its ends in our DFT code, with the learned potential PET-MAD choosing the steps (81 atoms): 2,599 s on 16 vCPUs (AMD EPYC).", "rev-vdW-DF2 relaxation of a slab in our DFT code (64 atoms): 82 s on 16 vCPUs (Intel Xeon).", "rev-vdW-DF2 single point on a slab in our DFT code, with a search for lower electronic states, 3 runs (64 to 81 atoms): 138 to 294 s each on 16 vCPUs (AMD EPYC, Intel Xeon).", "r²SCAN+rVV10 single point on a slab in our DFT code, with a search for lower electronic states, 2 runs (64 to 81 atoms): 241 to 367 s each on 16 vCPUs (AMD EPYC).", "optB88-vdW single point on a slab in our DFT code, with a search for lower electronic states, 2 runs (64 to 81 atoms): 182 to 277 s each on 16 vCPUs (AMD EPYC, Intel Xeon).", "RPBE single point on a slab in our DFT code, with a search for lower electronic states, 2 runs (64 to 81 atoms): 124 to 174 s each on 16 vCPUs (AMD EPYC).", "searches for saddles and their ends with a learned potential, and not DFT (81 atoms): 29 s on one shared H100.", "rev-vdW-DF2 force constants of an adsorbate by finite differences in our DFT code, 3 runs (81 atoms): 844 to 2,023 s each on 16 vCPUs (AMD EPYC, Intel Xeon)."]}